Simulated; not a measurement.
{"formula": "Ba5Fe3W2O15", "space_group": "C2/m", "property": "orbital make-up of the electronic states", "method": {"name": "r²SCAN+U (U = 2.5 eV on Fe and 3 eV on W), with Löwdin's projections of the states", "program": "our DFT code", "known_error": "In our tests on eleven compounds of Cr to Ni, VASP's U, which acts on other orbitals than our DFT code's, gave the d states 1 to 9 points more of the valence edge, in one made the lowest empty state another band's, and moved the d states' centre up by up to 0.4 eV and the anion's p down by up to 0.6 in the five where those were compared, while another choice of orbitals often changes a share by 10 to 60% of itself."}, "notes": ["Our DFT code projects the states on free atoms' orbitals, made orthogonal by Löwdin's method, and our own script averages over energy, so counts and shares are approximate.", "A shell's centre is the mean energy of the middle 80% of its filled states, over all its element's atoms, and its marks are the means around their 10% and 90% points. Its count includes its share of the bonds, so a formally empty shell has one too.", "What a shell has below the lowest energy that is counted, as in the 2s bands of N, O and F, is left out, so its count can be short.", "Energies are from the valence-band top, and states are counted down to −12 eV, or −17 for Ba 5p. A shell may have gaps between its marks, so its centre is a mean and needn't be a level. Weight in a distant band can pull a mark far out, and the centre too.", "The U lowers the filled states of the shell that it acts on and raises the empty ones, so these figures depend on its size.", "The shares of the highest filled and the lowest empty state are means over any states that are degenerate with them. Those within 0.3 eV can differ, since a flatter band nearby can outweigh that state.", "The rest of the states lies in shells that aren't named, such as most elements' outer s, or in no orbital, as between the atoms. Most metals' empty p shells aren't projected on, so their neighbours' counts and shares take in part of that weight.", "The empty d shell of Ba is projected on for the shares, and not for the counts.", "The d shell of Ba is wide enough to take in part of the neighbours' states, so its weight in the filled states can be too high.", "These states are calculated without spin–orbit coupling, which would split Ba 5p and W 5d.", "The remaining notes are on the crystal's structure and ground state.", "In our tests on oxides, the gap in r²SCAN with a U missed measured ones by 0.5 eV on average, and was about as often too wide as too narrow.", "r²SCAN+U can choose the wrong magnetic order, or give one to a crystal that really has none.", "With a U, an order of the d orbitals can distort a crystal far more than it really does."], "caution": "The crystal's structure or ground state is in some doubt; see the notes after the results.", "values": {"filled_shells": {"Ba 5p": {"electrons_per_atom": 5.9, "centre_eV": -11.88, "lower_mark_eV": -12.2, "upper_mark_eV": -10.3}, "Fe 3d": {"electrons_per_atom": 5.8, "centre_eV": -5.69, "lower_mark_eV": -8.0, "upper_mark_eV": -1.6}, "W 5d": {"electrons_per_atom": 3.0, "centre_eV": -5.73, "lower_mark_eV": -7.0, "upper_mark_eV": -4.5}, "O 2p": {"electrons_per_atom": 5.1, "centre_eV": -3.66, "lower_mark_eV": -6.4, "upper_mark_eV": -2.0}}, "shares_within_0.3_eV_of_the_valence_band_top_percent": {"Fe 3d": 84, "O 2p": 12, "W 5d": 2, "Ba 5d": 1, "the rest": 1}, "shares_within_0.3_eV_of_the_conduction_band_bottom_percent": {"Fe 3d": 70, "W 5d": 18, "O 2p": 9, "Ba 5d": 2, "the rest": 1}, "shares_of_the_highest_filled_state_percent": {"Fe 3d": 82, "O 2p": 14, "W 5d": 2, "the rest": 1}, "shares_of_the_lowest_empty_state_percent": {"Fe 3d": 69, "W 5d": 19, "O 2p": 8, "Ba 5d": 3, "the rest": 1}, "other_spins_edge_below_the_valence_band_top_eV": 0.86, "other_spins_edge_above_the_conduction_band_bottom_eV": 1.15, "top_and_bottom_have_opposite_spins": false}, "structure": {"cell": {"a": 18.035, "b": 8.144, "c": 12.73, "beta": 134.4}, "sites": [["Ba", "4g", 0, 0.2494, 0], ["Ba", "8j", 0.0963, 0.243, 0.7916], ["Ba", "8j", 0.194, 0.2431, 0.5942], ["Fe", "2c", 0, 0, 0.5], ["Fe", "2d", 0, 0.5, 0.5], ["Fe", "4i", 0.0993, 0, 0.3025], ["Fe", "4i", 0.2964, 0, 0.8964], ["W", "4i", 0.2014, 0, 0.1025], ["W", "4i", 0.4015, 0, 0.703], ["O", "4h", 0, 0.2584, 0.5], ["O", "4i", 0.0499, 0, 0.4009], ["O", "4i", 0.0621, 0, 0.9173], ["O", "4i", 0.1552, 0, 0.1989], ["O", "4i", 0.156, 0, 0.7081], ["O", "4i", 0.2519, 0, 0.0085], ["O", "4i", 0.2628, 0, 0.5169], ["O", "4i", 0.3445, 0, 0.2936], ["O", "4i", 0.3551, 0, 0.8038], ["O", "4i", 0.4507, 0, 0.6089], ["O", "4i", 0.4531, 0, 0.1037], ["O", "8j", 0.0982, 0.266, 0.2933], ["O", "8j", 0.2012, 0.2389, 0.1006]], "relaxed_in": "r²SCAN+U (U = 2.5 eV on Fe and 3 eV on W)", "starting_structure": "a calculated one from the Materials Project"}, "ground_state": {"method": "r²SCAN+U", "program": "our DFT code", "energy_above_hull_meV_per_atom": 7, "magnetic_order": "ferrimagnetic"}, "notes_on_the_results": {"notes": ["The highest energy at which Ba 5p holds most of the states is −11.52 eV, and the next band begins 2.95 eV above that.", "The remaining notes are on the crystal's structure and ground state.", "The crystal's relaxation began in space group I4/m with 50 atoms in the primitive cell, and didn't keep that symmetry.", "The electrons with a U may settle in several states, and this is the lowest that a search found in this cell."]}, "run_times": {"this_property": ["Our DFT code, r²SCAN+U single point with density of states, 2 runs (50 atoms, 5×5×5 k-mesh, 8×8×8 k-mesh for the density of states, spin-polarised): 11 to 19 min each on 16 vCPUs (AMD EPYC).", "Of these, the runs added for the analysis of the shells (methods run: r²SCAN+U) used 2.9 vCPU-hours.", "Of these, the runs added for the analysis of the band edges (methods run: r²SCAN+U) used 5.0 vCPU-hours.", "A calculation may also rest on runs that weren't added for it."]}}